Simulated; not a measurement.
{"formula": "Y3Zn8In", "space_group": "R3m", "property": "electric field gradients and quadrupole couplings", "method": {"name": "r²SCAN", "program": "dft", "known_error": "In our tests on 74 crystals, 83 quadrupole couplings of various elements lay typically 10% from the measured ones, and within 25% four times in five, though small ones can be far off."}, "notes": ["The gradients are for atoms at rest. Vzz is the tensor's principal value of largest size. A coupling is the size of eQVzz/h, for the isotope's tabulated quadrupole moment Q (Stone, IAEA, INDC(NDS)-0833, 2021). A site's number counts its element's sites in the structure's order.", "Spin–orbit coupling is left out, which can move the gradients at and beside In. In our tests it moved some heavy elements' by next to nothing, and Bi's in Bi₂Se₃ by over half."], "caution": "Some of these results are doubtful; see the notes after them.", "values": {"sites": {"Y1": {"Vzz_1e21_V_per_m2": -0.81, "asymmetry": 0.0}, "Y2": {"Vzz_1e21_V_per_m2": 0.1, "asymmetry": 0.0}, "Y3": {"Vzz_1e21_V_per_m2": 1.2, "asymmetry": 0.0}, "Zn1": {"Vzz_1e21_V_per_m2": -1.38, "asymmetry": 0.0, "isotope": "67Zn", "quadrupole_coupling_size_MHz": 4.06, "highest_NQR_line_MHz": 1.22}, "Zn2": {"Vzz_1e21_V_per_m2": 3.1, "asymmetry": 0.0, "isotope": "67Zn", "quadrupole_coupling_size_MHz": 9.14, "highest_NQR_line_MHz": 2.74}, "Zn3": {"Vzz_1e21_V_per_m2": -3.4, "asymmetry": 0.84, "isotope": "67Zn", "quadrupole_coupling_size_MHz": 10.0, "highest_NQR_line_MHz": 2.72}, "Zn4": {"Vzz_1e21_V_per_m2": -3.05, "asymmetry": 0.28, "isotope": "67Zn", "quadrupole_coupling_size_MHz": 9.0, "highest_NQR_line_MHz": 2.66}, "In": {"Vzz_1e21_V_per_m2": -2.7, "asymmetry": 0.0, "Vzz_axis": "along c (towards a neighbouring Y)", "isotope": "115In", "quadrupole_coupling_size_MHz": 50.3, "highest_NQR_line_MHz": 8.39}}}, "structure": {"cell": {"a": 5.412, "c": 26.343}, "sites": [["Y", "3a", 0, 0, 0], ["Y", "3a", 0, 0, 0.1263], ["Y", "3a", 0, 0, 0.5085], ["Zn", "3a", 0, 0, 0.3179], ["Zn", "3a", 0, 0, 0.8141], ["Zn", "9b", 0.1637, 0.8363, 0.3999], ["Zn", "9b", 0.1656, 0.8344, 0.8978], ["In", "3a", 0, 0, 0.6318]], "relaxed_in": "r²SCAN", "starting_structure": "a calculated one from the Alexandria database"}, "ground_state": {"method": "r²SCAN", "program": "dft", "energy_above_hull_meV_per_atom": 130, "magnetic_order": "none"}, "notes_on_the_results": {"notes": ["By Löwdin's projections, In's p orbital along the axis of Vzz holds 1.03 electrons, and the two across it 0.99 each on average. These counts move charge from anions to cations, so they compare only between sites with like neighbours, and to about 0.03 electron. In our tests an imbalance of under 0.2 electron followed the gradient poorly.", "At Y1, Y2, Y3, Zn1, Zn2, Zn3 and Zn4, a coarser mesh of k-points may change the gradient by up to a quarter, or by 0.04 × 10²¹ V/m² where it is small.", "Where the asymmetry is near 1, Vzz's sign and axis say little."]}, "run_times": {"this_property": ["r²SCAN single point with electric field gradients (12 atoms, 864 k-points): 24 s on 16 vCPUs (Intel Xeon).", "r²SCAN single point with electric field gradients (12 atoms, 500 k-points): 65 s on 4 vCPUs (Intel Xeon).", "r²SCAN single point (12 atoms, 500 k-points): 53 s on 4 vCPUs (Intel Xeon).", "Together these used 14 vCPU-minutes."]}}